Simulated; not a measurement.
{"formula": "PrAuGe", "space_group": "P6_3mc", "property": "electric field gradients and quadrupole couplings", "method": {"name": "r²SCAN", "program": "our DFT code", "known_error": "These runs use's own PAW data, which differ from the ground state's."}, "notes": ["The gradients are for atoms at rest. Vzz is the tensor's principal value of largest size. A coupling is the size of eQVzz/h, for the isotope's tabulated quadrupole moment Q (Stone, IAEA, INDC(NDS)-0833, 2021).", "Spin–orbit coupling is left out, which can move the gradients at and beside Au. In our tests it moved some heavy elements' by next to nothing, and Bi's in Bi₂Se₃ by over half.", "In our tests on five metals of lanthanides with 4f in the core, each relaxed in both codes, our DFT code's and VASP's gradients at atoms other than the lanthanide and Pt differed by up to a quarter, and small ones and their asymmetries by more.", "Any hyperfine field from the 4f moments of Pr is left out.", "The remaining notes are on the crystal's structure and ground state.", "Pr is calculated as trivalent, with its 4f electrons held in the core, so their moment and levels are left out. Its PAW file is pslibrary's, regenerated with an added f projector that was set by agreement with VASP.", "The ground state's values with spin–orbit coupling are our DFT code's without it, plus the changes that VASP finds in r²SCAN, since our DFT code can't add it with our PAW files that hold 4f electrons in the core."], "caution": "Some of these results are doubtful; see the notes after them.", "structure": {"cell": {"a": 4.449, "c": 8.122}, "sites": [["Pr", "2a", 0, 0, 0], ["Au", "2b", "1/3", "2/3", 0.2361], ["Ge", "2b", "1/3", "2/3", 0.7729]], "relaxed_in": "r²SCAN", "starting_structure": "a calculated one from the Materials Project"}, "values": {"sites": {"Pr": {"Vzz_1e21_V_per_m2": null}, "Au": {"Vzz_1e21_V_per_m2": 38.1, "asymmetry": 0.0, "Vzz_axis": "along c", "isotope": "197Au", "quadrupole_coupling_size_MHz": 504, "highest_NQR_line_MHz": 252}, "Ge": {"Vzz_1e21_V_per_m2": -2.66, "asymmetry": 0.0, "isotope": "73Ge", "quadrupole_coupling_size_MHz": 12.6, "highest_NQR_line_MHz": 2.1}}}, "ground_state": {"method": "r²SCAN", "program": "our DFT code", "energy_above_hull_meV_per_atom": 0, "magnetic_order_without_4f_moments": "none"}, "notes_on_the_results": {"notes": ["In 10²¹ V/m², Vzz comes out as −0.7 (asymmetry 0.00) at Pr. That isn't given as a value, since the 4f electrons are frozen as a round shell, which leaves out their own gradient.", "By Löwdin's projections in our DFT code, Au's d orbitals hold 9.57 electrons, and dxy + dx²−y² − (dxz + dyz)/2 − dz² is −0.07, with z along the axis of Vzz. These counts move charge from anions to cations, so they compare only between sites with like neighbours, and to about 0.03 electron. A positive imbalance makes Vzz more positive, but uneven p orbitals, which aren't counted, often outweigh it.", "The gradient at Au is less sure than the known error says. Those of linear gold(I) were 11 to 38% too small, and those of square-planar gold(III) up to 1.9 mm/s off, most of all where the measured one is near zero.", "At Ge, a coarser mesh of k-points may change the gradient by up to a quarter, or by 0.04 × 10²¹ V/m² where it is small."]}, "run_times": {"this_property": ["Our DFT code, r²SCAN single point with electric field gradients (6 atoms, 3,240 k-points): 54 s on 4 vCPUs (Intel Xeon).", "Our DFT code, r²SCAN single point with electric field gradients on a coarser k-mesh as a check (6 atoms, 1,568 k-points): 29 s on 4 vCPUs (Intel Xeon).", "Our DFT code, r²SCAN single point (6 atoms, 726 k-points): 19 s on 4 vCPUs (AMD EPYC).", "Together these used 6.8 vCPU-minutes."]}}